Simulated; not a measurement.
{"formula": "AuInI4", "space_group": "I-4", "property": "effective masses", "method": {"name": "r²SCAN+rVV10 without spin–orbit coupling or phonons, as the bare bands' conductivity masses, averaged over each edge's carriers at 300 K", "program": "The DFT code and BoltzTraP2 26.3.1", "known_error": "In our tests against HSE06 with spin–orbit coupling, r²SCAN's mean masses were 8% off for the electrons of 12 semiconductors and 13% off for the holes of nine, which were mostly too light."}, "notes": ["A carrier's mass is the harmonic mean over directions.", "The distance to the next band is the least at one k-point, among the states within 0.1 eV of the edge.", "Spin–orbit coupling on its heavy atoms can change the masses markedly.", "The remaining notes are on the crystal's structure and ground state.", "In our tests on compounds of Rh, Ir, Pd, Pt or Au with oxygen or a halogen, the gap in r²SCAN+rVV10 was typically 30 to 50% narrower than HSE06's, which may itself be too wide.", "With spin–orbit coupling a gap in r²SCAN+rVV10 is usually too narrow, so it needn't be nearer the real one than the gap without."], "structure": {"cell": {"a": 6.203, "c": 12.136}, "sites": [["Au", "2a", 0, 0, 0], ["In", "2c", 0, 0.5, 0.25], ["I", "8g", 0.2762, 0.2574, 0.1236]], "relaxed_in": "r²SCAN+rVV10", "starting_structure": "a calculated one, made by putting other elements into a structure from the Materials Project or the Crystallography Open Database and relaxing it with the learned potential PET-OMat"}, "values": {"electron_mass_mₑ": 0.4, "electron_masses_by_direction_mₑ": {"in the ab plane": 0.35, "along c": 0.52}, "electron_density_of_states_mass_mₑ": 0.37, "effective_density_of_conduction_states_at_300_K_per_cm3": 5.7e+18, "conduction_bottom_at": "Γ", "distance_to_the_next_conduction_band_eV": 1.19, "hole_mass_mₑ": 1.3, "hole_masses_by_direction_mₑ": {"in the ab plane": 1.3, "along c": 1.4}, "hole_density_of_states_mass_mₑ": 2.7, "effective_density_of_valence_states_at_300_K_per_cm3": 1.1e+20, "valence_top_at": "Γ", "distance_to_the_next_valence_band_eV": 0.0}, "ground_state": {"method": "r²SCAN+rVV10", "program": "dft", "energy_above_hull_meV_per_atom": 55, "magnetic_order": "none"}, "run_times": {"this_property": ["r²SCAN+rVV10 single point with band energies (6 atoms, 36 k-points, bands at 39 k-points): 16 s on 4 vCPUs (Intel Xeon).", "r²SCAN+rVV10 single point with band energies, 5 runs (6 atoms, 36 k-points): from 11 s (bands at 195 k-points) to 26 s (bands at 320 k-points) on 16 vCPUs (Intel Xeon), summing to 86 s.", "BoltzTraP2, band interpolation and Boltzmann transport (6 atoms, 4 bands, 730 irreducible k-points): 29 s on 4 vCPUs (Intel Xeon).", "Together these used 26 vCPU-minutes."]}}